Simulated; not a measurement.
{"formula": "Li2U4W4O25", "space_group": "C2/c", "property": "relaxed structure and formation energy", "method": {"name": "r²SCAN", "program": "dft", "known_error": "On compounds of Pa to Cm in our tests, with or without rVV10, it missed over 50 measured formation enthalpies by 0.07 to 0.08 eV per atom and 147 volumes by 2.2% on average. Its competing phases and elements may have used any of our builds. Put on one zero, their energies agreed within 0.13 meV per atom in nine of ten, but about one magnetic run in fifty ended in another state."}, "notes": ["The values with spin–orbit coupling rest on a further run, with no atom moved. All the others leave it out. With Pa to Cm we haven't tested the coupling's effect on the formation energy against measurement, and it can differ much between functionals and between programs.", "The hull is built from a list of measured and predicted phases of these elements, in the same method. Most of those were relaxed by a learned potential and then loosely by DFT, which in a few left the potential's cell as it was.", "In our tests the cohesive energies of 22 transition metals missed by 0.4 eV per atom on average, and a compound carries its elements' errors in proportion.", "In our tests the cohesive energies of Th to Cm missed by up to 1 eV per atom.", "A label such as U1 counts that element's sites, in the structure's order.", "The formation energy is relative to bcc Li, α-U, bcc W and O₂ molecules.", "Our list of phases has no other structure of this formula, so none was compared.", "Uranium has no stable isotope, so this crystal is radioactive.", "Where empty 5f levels set the gap, that in r²SCAN can be far narrower than a hybrid functional's, and we haven't tested it against measurement.", "With spin–orbit coupling a gap in r²SCAN is usually too narrow, so it needn't be nearer the real one than the gap without."], "caution": "Some of these results are doubtful; see the notes after them.", "structure": {"cell": {"a": 14.016, "b": 6.353, "c": 22.274, "beta": 98.95}, "sites": [["Li", "8f", 0.108, 0.461, 0.446], ["U", "4a", 0, 0, 0], ["U", "4e", 0, 0.0458, 0.25], ["U", "8f", 0.2072, 0.0458, 0.6556], ["W", "8f", 0.0807, 0.5033, 0.1873], ["W", "8f", 0.2203, 0.0063, 0.9125], ["O", "4e", 0, 0.4379, 0.25], ["O", "8f", 0.0095, 0.4824, 0.8739], ["O", "8f", 0.0151, 0.2724, 0.4822], ["O", "8f", 0.0875, 0.2103, 0.7124], ["O", "8f", 0.0912, 0.0407, 0.3168], ["O", "8f", 0.1074, 0.2105, 0.1906], ["O", "8f", 0.1128, 0.0461, 0.5867], ["O", "8f", 0.1131, 0.0747, 0.9443], ["O", "8f", 0.189, 0.4282, 0.6509], ["O", "8f", 0.1924, 0.4814, 0.0241], ["O", "8f", 0.1985, 0.2834, 0.4024], ["O", "8f", 0.2042, 0.4608, 0.275], ["O", "8f", 0.23, 0.2679, 0.8752]], "relaxed_in": "r²SCAN", "before_relaxation": {"source": "a measured one from the Crystallography Open Database", "space_group": "C2/c", "cell": {"a": 14.019, "b": 6.312, "c": 22.296, "beta": 98.86}, "sites": [["Li", "8f", 0.102, 0.491, 0.44], ["U", "4a", 0, 0, 0], ["U", "4e", 0, 0.0421, 0.25], ["U", "8f", 0.2063, 0.0522, 0.6556], ["W", "8f", 0.0811, 0.4983, 0.1872], ["W", "8f", 0.2201, 0.0128, 0.9132], ["O", "4e", 0, 0.434, 0.25], ["O", "8f", 0.0104, 0.485, 0.8744], ["O", "8f", 0.0159, 0.273, 0.4818], ["O", "8f", 0.0892, 0.214, 0.7132], ["O", "8f", 0.0911, 0.034, 0.3178], ["O", "8f", 0.1072, 0.202, 0.1916], ["O", "8f", 0.1115, 0.05, 0.5872], ["O", "8f", 0.1147, 0.082, 0.9449], ["O", "8f", 0.1893, 0.436, 0.6502], ["O", "8f", 0.1903, 0.476, 0.0235], ["O", "8f", 0.198, 0.275, 0.402], ["O", "8f", 0.2044, 0.455, 0.2754], ["O", "8f", 0.2268, 0.274, 0.8748]]}}, "values": {"formation_energy_eV_per_atom": -2.774, "energy_above_hull_meV_per_atom": 0, "cohesive_energy_eV_per_atom": 6.43, "band_gap_eV": 2.42, "gap_is_direct": true, "least_direct_gap_eV": 2.42, "density_g_per_cm3": 7.12, "volume_Å3_per_atom": 14.0, "magnetic_order": "none", "formation_energy_with_spin_orbit_eV_per_atom": -2.783, "band_gap_with_spin_orbit_eV": 2.05, "least_direct_gap_with_spin_orbit_eV": 2.05, "dimensions_of_bonding": 3, "is_polar": false, "nearest_neighbours_Å": {"W–O": 1.71, "U–O": 1.8, "Li–O": 1.98}, "neighbours": {"Li": "4 O (2 at 1.98, 1 at 2.03 and 1 at 2.05 Å) [LiO₄, with angles of 91 to 158°]", "U1": "6 O (2 at 1.80, 2 at 2.21 and 2 at 2.32 Å, the nearest two 180° apart) [UO₆ octahedron, uneven bonds]", "U2 and U3": "7 O (2 at 1.80 to 1.86 and 5 at 2.13 to 2.49 Å, the nearest two 177 to 178° apart) [distorted UO₇ pentagonal bipyramid]", "W1": "6 O (5 at 1.71 to 1.97 and 1 at 2.41 Å) [WO₆ octahedron, uneven bonds, angles 75 to 101°]", "W2": "6 O (4 at 1.72 to 1.87, 1 at 2.10 and 1 at 2.59 Å) [WO₆ octahedron, uneven bonds, angles 73 to 103°]", "O1 and O9": "2 W at 1.88 to 2.10 Å (148 to 156° apart) and 1 U at 2.44 to 2.49 Å", "O2 and O10": "1 W at 1.71 to 1.72 Å and 1 Li at 1.98 Å", "O3": "1 U at 1.80 Å and 1 Li at 2.03 Å", "O4 and O6": "1 W at 1.90 Å and 2 U at 2.27 to 2.48 Å", "O5 and O12": "1 U at 1.80 to 1.83 Å and 1 W at 2.41 to 2.59 Å", "O7": "2 U at 1.86 and 2.32 Å (172° apart)", "O8 and O13": "1 W at 1.81 to 1.87 Å and 1 U at 2.13 to 2.21 Å", "O11": "1 W at 1.87 Å, 1 Li at 2.05 Å and 1 U at 2.26 Å"}, "shortest_distances_of_other_pairs_Å": {"U–W": 3.49, "Li–W": 3.49, "Li–U": 3.59, "W–W": 3.83, "U–U": 3.89}, "lowest_mixture_of_other_formulas": [{"formula": "Li2UW2O10", "space_group": "P2", "share_of_atoms": 0.429, "formation_energy_eV_per_atom": -2.614, "structure_is_from": "the Materials Project"}, {"formula": "UO3", "space_group": "I4/mmm", "share_of_atoms": 0.343, "formation_energy_eV_per_atom": -3.24, "structure_is_from": "our own calculations"}, {"formula": "WO3", "space_group": "Pbcn", "share_of_atoms": 0.229, "formation_energy_eV_per_atom": -2.313, "structure_is_from": "the Materials Project"}], "energy_above_that_mixture_meV_per_atom": -14}, "measured": ["Measured at an unlisted temperature: a = 14.019 Å, b = 6.312 Å, c = 22.296 Å and β = 98.86° (Obbade et al., Journal of Solid State Chemistry 177, 1681, 2004; COD 1532789). The relaxed volume is 0.5% larger. In the measured cell, the relaxed fractional coordinates put every atom within 0.24 Å of its measured place.", "Measured: volume 13.92 Å³/atom (diffraction)."], "notes_on_the_results": {"notes": ["DFT reaches this structure both by itself and after a learned potential has taken the relaxation's first steps. No distortion of lower symmetry was looked for, except any that an order of spins or orbitals brings, so the crystal may be unstable against one.", "Through its 4 O, Li shares corners with 2 U and 3 W. Through its 6 O, U1 shares corners with 2 Li, 2 U (U–O–U 172°) and 2 W. Through its 7 O, U2 shares edges with 2 U and 2 W, and corners with 4 W. Through its 7 O, U3 shares edges with 1 U and 2 W, and corners with 1 Li, 1 U and 3 W. Through its 6 O, W1 shares edges with 2 U, and corners with 1 Li, 3 U and 2 W (W–O–W 148 to 156°). Through its 6 O, W2 shares an edge with 1 U, and corners with 2 Li, 3 U and 1 W (W–O–W 148°).", "The relaxed crystal is itself among the listed phases, one from the Materials Project, and the Materials Project or the COD lists a sample in its space group.", "No moments survive from a start with parallel spins.", "The band gap is direct, at a point near k = (1, 0.37, 0). The conduction bands are as low at the zone-boundary point k = (0.5, 0.5, 0), to within 0.01 eV. Here k is in the reciprocal axes of the conventional cell.", "Its band edges weren't searched for again with spin–orbit coupling, so its gap with that may be too wide."]}, "run_times": {"relaxation_and_ground_state": ["The learned potential PET-OMat, first guess at the structure, which DFT may not use (70 atoms): 32 s on 4 vCPUs (AMD EPYC).", "r²SCAN single point, 2 runs (70 atoms, 12 k-points, spin-polarised): 4 s each on one H100 GPU.", "r²SCAN single point, 2 runs (70 atoms): 39 s (9 k-points) and 3.5 min (48 k-points) on 4 vCPUs (Intel Xeon).", "r²SCAN relaxation, 2 runs (70 atoms, 12 k-points): 2.3 min (7 steps) and 3.8 min (12 steps) on 16 vCPUs (AMD EPYC).", "r²SCAN single point with band energies (70 atoms, 12 k-points, bands at 43 k-points): 5 s on one H100 GPU.", "r²SCAN single point with band energies (70 atoms, 12 k-points, bands at 40 k-points): 55 s on 16 vCPUs (AMD EPYC).", "r²SCAN+SOC single point with band energies (70 atoms, 9 k-points, bands at 13 k-points): 67 s on 16 vCPUs (AMD EPYC).", "Together these used 2.5 vCPU-hours and 13 s of an H100."]}}